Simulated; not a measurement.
{"formula": "TlCuRhBr6", "space_group": "C2", "property": "effective masses", "method": {"name": "r²SCAN+rVV10 without spin–orbit coupling or phonons, as the bare bands' conductivity masses, averaged over each edge's carriers at 300 K", "program": "The DFT code and BoltzTraP2 26.3.1"}, "notes": ["A carrier's mass is the harmonic mean over directions.", "The distance to the next band is the least at one k-point, among the states within 0.1 eV of the edge.", "Spin–orbit coupling on its heavy atoms can change the masses markedly.", "The moments are held in their order, which a real crystal may have lost at 300 K. Another order, even of nearly the same energy, can halve or double a heavy mass.", "The remaining notes are on the crystal's structure and ground state.", "r²SCAN binds monovalent Cu in halides too weakly against divalent Cu and the metal, by 0.3 to 0.5 eV for each Cu atom in our tests against measurement. So it makes the real CuCl, CuBr and CuI unstable, and halides with less Cu too stable.", "Without a U, the gap in r²SCAN+rVV10 of a compound with moments on an open d shell can be several times too narrow.", "r²SCAN+rVV10 can choose the wrong magnetic order, or give one to a crystal that really has none."], "caution": "Some of these results are doubtful; see the notes after them.", "values": {"electron_mass_mₑ": 8.8, "electron_masses_by_direction_mₑ": {"at 19° from [101]": 5.2, "at 23° from a": 11, "along b": 16}, "electron_density_of_states_mass_mₑ": 7.6, "effective_density_of_conduction_states_at_300_K_per_cm3": 5.3e+20, "distance_to_the_next_conduction_band_of_its_spin_eV": 0.94, "hole_mass_mₑ": 5.5, "hole_masses_by_direction_mₑ": {"at 14° from c": 3.3, "at 14° from the normal to the bc plane": 8.1, "along b": 8.3}, "hole_density_of_states_mass_mₑ": 5.7, "effective_density_of_valence_states_at_300_K_per_cm3": 3.4e+20, "distance_to_the_next_valence_band_of_its_spin_eV": 0.07}, "structure": {"cell": {"a": 6.452, "b": 11.481, "c": 7.088, "beta": 90.87}, "sites": [["Tl", "2a", 0, 0, 0], ["Cu", "2b", 0, 0.3328, 0.5], ["Rh", "2b", 0, 0.6707, 0.5], ["Br", "4c", 0.1412, 0.5132, 0.302], ["Br", "4c", 0.1851, 0.8202, 0.3085], ["Br", "4c", 0.1933, 0.1856, 0.2838]], "relaxed_in": "r²SCAN+rVV10", "starting_structure": "a calculated one from the Alexandria database"}, "ground_state": {"method": "r²SCAN+rVV10", "program": "dft", "energy_above_hull_meV_per_atom": 66, "magnetic_order": "antiferromagnetic", "kind_of_order_is_decided_in_this_method": false}, "notes_on_the_results": {"notes": ["The gap of these bands, 0.33 eV, is well under HSE06's, 1.41, but HSE06 can overstate the gaps of such compounds, so either may be the nearer.", "The magnetic cell is twice as large as the crystal's primitive cell. That folds the bands, so the next band can be the same one, brought from another wavevector.", "The remaining notes are on the crystal's structure and ground state.", "The crystal's relaxation began in space group P312 with 9 atoms in the primitive cell, and didn't keep that symmetry.", "Against the structure on which the magnetic orders were first compared, the lowest one's relaxation strains the crystal by up to 1.6% and shifts atoms by up to 0.10 Å."], "on_the_method": {"known_error": "We have no test on magnets or on bands as narrow as its electrons' and holes', whose masses depend strongly on the functional, and whose real carriers often hop as small polarons."}}, "run_times": {"this_property": ["r²SCAN+rVV10 single point with band energies, 5 runs (18 atoms, 256 k-points, spin-polarised): from 95 s (bands at 38 k-points) to 4.5 min (bands at 320 k-points) on 16 vCPUs (Intel Xeon), summing to 17 min.", "BoltzTraP2, band interpolation and Boltzmann transport (18 atoms, 14 bands, 330 irreducible k-points): 6 s on 4 vCPUs (AMD EPYC).", "Together these used 4.4 vCPU-hours."]}}